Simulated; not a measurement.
{"formula": "HgIn2ICl", "space_group": "C2/m", "property": "electric field gradients and quadrupole couplings", "method": {"name": "r²SCAN+rVV10", "program": "dft", "known_error": "These runs use's own PAW data, which differ from the ground state's."}, "notes": ["The gradients are for atoms at rest. Vzz is the tensor's principal value of largest size. A coupling is the size of eQVzz/h, for the isotope's tabulated quadrupole moment Q (Stone, IAEA, INDC(NDS)-0833, 2021). A site's number counts its element's sites in the structure's order.", "Spin–orbit coupling is left out, which can move the gradients at and beside Hg, In and I. In our tests it moved some heavy elements' by next to nothing, and Bi's in Bi₂Se₃ by over half.", "We haven't compared a gradient at Hg with measurement, so the known error doesn't cover it.", "The remaining notes are on the crystal's structure and ground state.", "With spin–orbit coupling a gap in r²SCAN+rVV10 is usually too narrow, so it needn't be nearer the real one than the gap without."], "caution": "Some of these results are doubtful; see the notes after them.", "values": {"sites": {"Hg": {"Vzz_1e21_V_per_m2": 8.77, "asymmetry": 0.12, "Vzz_axis": "at 77° to its shortest bond (to In)", "isotope": "201Hg", "quadrupole_coupling_size_MHz": 82.1, "highest_NQR_line_MHz": 41.1}, "In1": {"Vzz_1e21_V_per_m2": -4.18, "asymmetry": 0.04, "isotope": "115In", "quadrupole_coupling_size_MHz": 78.1, "highest_NQR_line_MHz": 13.0}, "In2": {"Vzz_1e21_V_per_m2": 4.2, "asymmetry": 0.07, "isotope": "115In", "quadrupole_coupling_size_MHz": 78.4, "highest_NQR_line_MHz": 13.1}, "I": {"Vzz_1e21_V_per_m2": -14.0, "asymmetry": 0.9, "isotope": "127I", "quadrupole_coupling_size_MHz": 234, "highest_NQR_line_MHz": 62.9}, "Cl": {"Vzz_1e21_V_per_m2": 0.95, "asymmetry": 0.05, "isotope": "35Cl", "quadrupole_coupling_size_MHz": 1.89, "highest_NQR_line_MHz": 0.943}}}, "structure": {"cell": {"a": 13.33, "b": 4.813, "c": 10.231, "beta": 101.54}, "sites": [["Hg", "4i", 0.0177, 0, 0.3286], ["In", "4i", 0.1288, 0, 0.0695], ["In", "4i", 0.3832, 0, 0.387], ["I", "4i", 0.2829, 0, 0.6827], ["Cl", "4i", 0.3493, 0, 0.0929]], "relaxed_in": "r²SCAN+rVV10", "starting_structure": "a calculated one from the Alexandria database"}, "ground_state": {"method": "r²SCAN+rVV10", "program": "dft", "energy_above_hull_meV_per_atom": 53, "magnetic_order": "none"}, "notes_on_the_results": {"notes": ["Where the asymmetry is near 1, Vzz's sign and axis say little.", "The remaining notes are on the crystal's structure and ground state.", "At its size, the gap in r²SCAN+rVV10 is typically 20 to 40% too narrow, by our tests, and can be under half the real one."]}, "run_times": {"this_property": ["r²SCAN+rVV10 single point with electric field gradients (10 atoms, 128 k-points): 40 s on 4 vCPUs (Intel Xeon)."]}}